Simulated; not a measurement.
{"formula": "KNa2Zn2F7", "space_group": "I4/mmm", "property": "orbital make-up of the electronic states", "method": {"name": "r²SCAN, with Löwdin's projections of the states", "program": "our DFT code", "known_error": "In our tests on 61 crystals, our DFT code and VASP agreed within 0.05 eV on a centre and 1 point on a share nine times in ten, but another choice of orbitals often changes a share by 10 to 60% of itself, and typically moves a centre by 0.1 eV, or by 0.3 for an early metal's d and 0.7 for a metal's p."}, "notes": ["Our DFT code projects the states on free atoms' orbitals, made orthogonal by Löwdin's method, and our own script averages over energy, so counts and shares are approximate.", "A shell's centre is the mean energy of the middle 80% of its filled states, over all its element's atoms, and its marks are the means around their 10% and 90% points. Its count includes its share of the bonds, so a formally empty shell has one too.", "What a shell has below the lowest energy that is counted, as in the 2s bands of N, O and F, is left out, so its count can be short.", "In our tests against measurement (in arXiv:1505.05245 and arXiv:2007.11150), r²SCAN put the d states of Zn and Cd 1.6 to 3.2 eV too high.", "Energies are from the valence-band top, and states are counted down to −12 eV, or −17 for K 3p and Zn 3d. A shell may have gaps between its marks, so its centre is a mean and needn't be a level. Weight in a distant band can pull a mark far out, and the centre too.", "The shares of the highest filled and the lowest empty state are means over any states that are degenerate with them. Those within 0.3 eV can differ, since a flatter band nearby can outweigh that state.", "The remaining notes are on the crystal's structure and ground state.", "The gap of a halide in r²SCAN is typically 25 to 35% too narrow, by our tests."], "caution": "Some of these results are doubtful; see the notes after them.", "values": {"filled_shells": {"K 3p": {"electrons_per_atom": 6.0, "centre_eV": -11.02, "lower_mark_eV": -11.1, "upper_mark_eV": -10.9}, "Zn 3d": {"electrons_per_atom": 10.0, "centre_eV": -3.2, "lower_mark_eV": -4.9, "upper_mark_eV": -1.1}, "F 2p": {"electrons_per_atom": 5.8, "centre_eV": -2.7, "lower_mark_eV": -5.0, "upper_mark_eV": -1.2}}, "shares_within_0.3_eV_of_the_valence_band_top_percent": {"F 2p": 57, "Zn 3d": 42, "the rest": 1}, "shares_within_0.3_eV_of_the_conduction_band_bottom_percent": {"F 2p": 3, "the rest": 97}, "shares_of_the_highest_filled_state_percent": {"F 2p": 55, "Zn 3d": 44}, "shares_of_the_lowest_empty_state_percent": {"F 2p": 1, "the rest": 99}}, "structure": {"cell": {"a": 4.015, "c": 19.618}, "sites": [["K", "2a", 0, 0, 0], ["Na", "4e", 0, 0, 0.1852], ["Zn", "4e", 0, 0, 0.3953], ["F", "2b", 0, 0, 0.5], ["F", "4e", 0, 0, 0.2956], ["F", "8g", 0, 0.5, 0.1036]], "relaxed_in": "r²SCAN", "starting_structure": "a calculated one, made by putting other elements into a structure from the Materials Project or the Crystallography Open Database and relaxing it with the learned potential PET-OMat"}, "ground_state": {"method": "r²SCAN", "program": "our DFT code", "energy_above_hull_meV_per_atom": 45, "magnetic_order": "none"}, "notes_on_the_results": {"notes": ["The highest energy at which K 3p holds most of the states is −10.91 eV, and the next band begins 4.60 eV above that.", "The rest of the states lies in shells that aren't named, such as most elements' outer s, or in no orbital, as between the atoms. At the conduction-band bottom it is so large that the named shells are a poor description. Most metals' empty p shells aren't projected on, so their neighbours' counts and shares take in part of that weight."]}, "run_times": {"this_property": ["Our DFT code, r²SCAN single point with density of states (12 atoms, 7×7×7 k-mesh, 14×14×14 k-mesh for the density of states): 18 s on 16 vCPUs (Intel Xeon)."]}}